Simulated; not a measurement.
{"formula": "Hf2Fe3Si", "space_group": "P6_3/mmc", "property": "electric field gradients and quadrupole couplings", "method": {"name": "r²SCAN", "program": "dft", "known_error": "In our tests on 74 crystals, none a known magnet or with a U, 83 quadrupole couplings lay typically 10% from the measured ones, but small ones can be far off, and in four salts with nearly degenerate d orbitals Fe's Mössbauer splittings were mostly 1.6 to 3 times too large."}, "notes": ["The gradients are for atoms at rest. Vzz is the tensor's principal value of largest size. A coupling is the size of eQVzz/h, for the isotope's tabulated quadrupole moment Q (Stone, IAEA, INDC(NDS)-0833, 2021).", "Spin–orbit coupling is left out, which can move the gradients at and beside Hf. In our tests it moved some heavy elements' by next to nothing, and Bi's in Bi₂Se₃ by over half.", "The gradients are those of the magnetic state, whose order, uneven filling of the orbitals or slight distortion can give a site a gradient or an asymmetry that the structure's symmetry forbids. Where it makes a site's atoms differ, the largest is given. An NQR line leaves out the hyperfine field of that order, which would split it.", "The remaining notes are on the crystal's structure and ground state.", "r²SCAN can give a metal moments that are too large, or that the real one lacks, and can choose the wrong order."], "caution": "Some of these results are doubtful; see the notes after them.", "values": {"sites": {"Hf": {"Vzz_1e21_V_per_m2": -5.46, "asymmetry": 0.0, "Vzz_axis": "along c (towards a neighbouring Hf)", "isotope": "177Hf", "quadrupole_coupling_size_MHz": 445, "highest_NQR_line_MHz": 95.3}, "Fe": {"Vzz_1e21_V_per_m2": -3.19, "asymmetry": 0.52}, "Si": {"Vzz_1e21_V_per_m2": -1.69, "asymmetry": 0.0}}}, "structure": {"cell": {"a": 4.936, "c": 8.052}, "sites": [["Hf", "4f", "1/3", "2/3", 0.0636], ["Fe", "6h", 0.8303, 0.6606, 0.25], ["Si", "2a", 0, 0, 0]], "relaxed_in": "r²SCAN", "starting_structure": "a calculated one from the Materials Project"}, "ground_state": {"method": "r²SCAN", "program": "dft", "energy_above_hull_meV_per_atom": 0, "magnetic_order": "ferromagnetic"}, "notes_on_the_results": {"notes": ["At Fe and Si, a coarser mesh of k-points may change the gradient by up to a quarter, or by 0.04 × 10²¹ V/m² where it is small."]}, "run_times": {"this_property": ["r²SCAN single point with electric field gradients, 2 runs (12 atoms, spin-polarised): 34 s (600 k-points) and 49 s (1,352 k-points) on 16 vCPUs (AMD EPYC)."]}}